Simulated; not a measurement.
{"formula": "ZrCo2Pd", "space_group": "P4/mmm", "property": "relaxed structure and formation energy", "method": {"name": "r²SCAN", "program": "dft", "known_error": "On magnetic metals in our tests, it missed measured formation enthalpies by 0.08 eV per atom and volumes by 2% on average. Its competing phases and elements may have used any of our builds. Put on one zero, their energies agreed within 0.13 meV per atom in nine of ten, but about one magnetic run in fifty ended in another state."}, "notes": ["A learned potential took the relaxation's first steps, and DFT finished it. No distortion of lower symmetry was looked for, except any that an order of spins or orbitals brings, so the crystal may be unstable against one.", "The hull is built from a list of measured and predicted phases of these elements, in the same method. Most of those were relaxed by a learned potential and then loosely by DFT, which in a few left the potential's cell as it was.", "In our tests the cohesive energies of 22 transition metals missed by 0.4 eV per atom on average, and a compound carries its elements' errors in proportion.", "The states at the Fermi level are averaged over about 0.1 eV.", "The formation energy is relative to ω-Zr (lower in r²SCAN than its usual form), ferromagnetic fcc Co (lower in r²SCAN than its usual form) and fcc Pd (ferromagnetic in r²SCAN, unlike the real metal; the moments lower that metal by about 10 meV per Pd atom).", "Our list of phases has no other structure of this formula, so none was compared.", "r²SCAN puts the magnetic metals Cr, Fe and Co too low in energy beside many of their compounds, so one that has been made can seem unstable, most of all where that element is among its competing phases. In our tests, the formation energies of CoSb, Co₂P, Zr₂Co, HfCo₂, FeGe, FeSi and Cr₃Si lay about 0.1 to 0.2 eV per atom above measured ones, but those of Pt's alloys with Cr or Fe (CrPt₃, FePt, FePt₃ and Fe₃Pt) lay about as far below.", "r²SCAN can give a metal moments that are too large, or that the real one lacks, and can choose the wrong order."], "structure": {"cell": {"a": 3.824, "c": 3.887}, "sites": [["Zr", "1a", 0, 0, 0], ["Co", "2e", 0, 0.5, 0.5], ["Pd", "1c", 0.5, 0.5, 0]], "relaxed_in": "r²SCAN", "before_relaxation": {"source": "a calculated one from the Alexandria database", "space_group": "P4/mmm", "cell": {"a": 3.89, "c": 3.785}, "sites": [["Zr", "1a", 0, 0, 0], ["Co", "2e", 0, 0.5, 0.5], ["Pd", "1c", 0.5, 0.5, 0]]}}, "values": {"formation_energy_eV_per_atom": -0.259, "energy_above_hull_meV_per_atom": 165, "cohesive_energy_eV_per_atom": 5.07, "band_gap_eV": 0.0, "states_at_fermi_level_per_eV_per_atom": 0.52, "unenhanced_sommerfeld_coefficient_mJ_per_K2_per_mol_of_atoms": 1.23, "density_g_per_cm3": 9.22, "volume_Å3_per_atom": 14.21, "magnetic_order": "ferromagnetic", "kind_of_order_is_decided_in_this_method": true, "net_moment_μB_per_formula_unit": 1.8, "dimensions_of_bonding": 3, "is_polar": false, "nearest_neighbours_Å": {"Co–Co": 2.7, "Zr–Pd": 2.7}, "neighbours": {"Zr": "4 Pd at 2.70 Å and 8 Co at 2.73 Å [cuboctahedron]", "Co": "4 Co at 2.70 Å, 4 Zr at 2.73 Å and 4 Pd at 2.73 Å [cuboctahedron]", "Pd": "4 Zr at 2.70 Å and 8 Co at 2.73 Å [cuboctahedron]"}, "shortest_distances_of_other_pairs_Å": {"Zr–Zr": 3.82, "Pd–Pd": 3.82}, "lowest_mixture_of_other_formulas": [{"formula": "Zr6Co23", "space_group": "Fm-3m", "share_of_atoms": 0.569, "formation_energy_eV_per_atom": -0.195, "structure_is_from": "the Materials Project"}, {"formula": "ZrPd3", "space_group": "P6_3/mmc", "share_of_atoms": 0.333, "formation_energy_eV_per_atom": -0.847, "structure_is_from": "the Materials Project"}, {"formula": "ZrCo", "space_group": "Pm-3m", "share_of_atoms": 0.098, "formation_energy_eV_per_atom": -0.318, "structure_is_from": "the Materials Project"}], "energy_above_that_mixture_meV_per_atom": 165}, "run_times": {"relaxation_and_ground_state": ["The learned potential PET-OMat, first guess at the structure, which DFT may not use (4 atoms): 8 s on 4 vCPUs (AMD EPYC).", "r²SCAN single point, 2 runs (4 atoms, spin-polarised): 4 s (150 k-points) and 8 s (700 k-points, light settings) on 4 vCPUs (AMD EPYC).", "r²SCAN relaxation (4 atoms, 640 k-points, spin-polarised, 5 steps): 8 s on 4 vCPUs (AMD EPYC).", "r²SCAN relaxation, 4 runs (spin-polarised): from 7 s (8 atoms, 7×7×7 k-mesh, 5 steps) to 35 s (16 atoms, 864 k-points, 5 steps) on 16 vCPUs, summing to 66 s.", "r²SCAN single point, 14 runs: from 3 s (4 atoms, 700 k-points, light settings) to 18 s (8 atoms, 810 k-points, spin-polarised) on 4 vCPUs (AMD EPYC), summing to 2.4 min.", "r²SCAN single point (16 atoms, 864 k-points, spin-polarised): 48 s on 16 vCPUs (Intel Xeon).", "r²SCAN single point with band energies (4 atoms, 3,456 k-points, bands at 322 k-points, spin-polarised): 12 s on 16 vCPUs (Intel Xeon).", "Together these used 45 vCPU-minutes."]}}